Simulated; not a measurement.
{"material": "monolayer Bi₂Se₃ on Cd(10-10)", "family": "contacts to monolayer semiconductors", "design": {"channel": "Bi2Se3", "contact": "Cd", "face": "(10-10)"}, "system": "monolayer Bi₂Se₃ on Cd(10-10)", "channel": "Bi₂Se₃", "contact": "Cd", "contact_structure": "hcp", "contact_face": "(10-10)", "method": "One unstrained sheet on a slab of the contact, relaxed in r²SCAN+rVV10 by our DFT code, with 0.1 eV of Gaussian smearing, from a structure that the learned potential PET-MAD had chosen and relaxed. The Fermi level and the electrostatic potential are from r²SCAN+rVV10 single points in our DFT code. The work of separation is from r²SCAN+rVV10 single points on the whole and its two parts, in our DFT code. The free sheet's HSE06 band edges, from our DFT code, with spin–orbit shifts from HSE06 runs with and without the coupling in our DFT code, are placed by the electrostatic potential at the sheet's innermost atoms. The values are the cells' weighted mean. The check against measurements used spin–orbit shifts from r²SCAN+rVV10 in VASP, and wasn't repeated with the shifts that are used here.", "check_against_measurements": {"summary": "Against published spectra of 18 monolayers on clean conductors (such as those of Bruix et al.), hole barriers were 0.20 eV off (root mean square, and 0.64 at worst), and the change from one channel to another 0.13 eV off, while three monolayer transistors' electron barriers (Xing et al. and Liu et al.) were 0.16 to 0.63 eV under the calculated ones. The change from one contact to another is much less sure: in those spectra it was 0.23 eV off, no better than predicting no change (0.20), and in devices, mostly of thicker flakes that were calculated as one sheet, it was 0.34 eV off against 0.42, a gain that rests on one laboratory's series, with only 5 of 14 large calculated changes measured at half their size or more. One more measured contact gave no result, as its relaxation didn't settle. A later comparison, with one spectrum each of MoSSe, WSSe, PtTe₂, phosphorene, arsenene and PbI₂ (such as that of Sakano et al.), was worse: their hole barriers were 0.38 eV off (0.73 for phosphorene), and a change of channel 0.41 eV, against 0.73 for predicting none. Beyond those, only the dichalcogenides of Mo and W, PtSe₂, InSe and GaSe were compared. The other properties, the metallic compounds and most of the other contacts weren't.", "properties": {"electron barrier": {"bar": "missed, with an error of 0.23 eV in a change of contact in spectra, against 0.20 for predicting no change, though it met the bar in devices and, over all the spectra, for a change of channel", "least_change_taken_as_resolved": "0.45 eV"}, "hole barrier": {"bar": "missed, with an error of 0.23 eV in a change of contact in spectra, against 0.20 for predicting no change, though it met the bar in devices and, over all the spectra, for a change of channel", "least_change_taken_as_resolved": "0.45 eV"}}, "failed": {"a barrier's change between two contacts, against spectra": "an error in a change of 0.23 eV, against a bar of 0.40 and 0.20 for predicting no change, though it beat that against devices"}}, "limits": "This is an ideal, clean and static contact to an undoped sheet, unlike a metal that is evaporated straight onto one. The free sheet's edges are moved rigidly, which leaves out the contact's screening of the gap and the mixing of their states. Barriers read from transistors can be far lower. Only pure Fe, Co and Ni have spin, and no charge density wave is looked for, though a contact's free top layer can relax into one. The sheet can shift one thin slab's work function by up to about 0.3 eV.", "caution": "Some of these results are doubtful; see the notes after them.", "definitions": "The electron barrier is the sheet's conduction edge less the Fermi level, and the hole barrier the Fermi level less its valence edge. The spacing is between the two facing planes of atoms. The work of separation parts the two without letting either relax.", "free_sheet": {"structure": "quintuple layer", "lattice_A": [4.129, 4.129], "ionisation_energy_eV": 6.283, "electron_affinity_eV": 5.511}, "values": {"electron_barrier_eV": -0.943, "hole_barrier_eV": 1.714, "work_function_of_slab_underside_eV": null, "vacuum_level_change_on_adding_sheet_eV": null, "rigid_work_of_separation_J_per_m2": null, "spacing_between_outer_planes_A": null}, "cells": [{"contact_thickness": "8 planes", "contact_strains": [0.0146, -0.0364], "area_A2": 147.68, "weight": 0.5, "values": {"electron_barrier_eV": -0.934, "hole_barrier_eV": 1.706, "work_function_of_slab_underside_eV": null, "vacuum_level_change_on_adding_sheet_eV": null, "rigid_work_of_separation_J_per_m2": null, "spacing_between_outer_planes_A": null}, "largest_force_eV_per_A": 0.029, "structure_from_learned_potential": {"cell_A": [[-8.259, 0.0, 0.0], [-2.065, -17.881, 0.0], [0.0, 0.0, 32.294]], "symbols": ["Bi", "Bi", "Se", "Se", "Se", "Bi", "Bi", "Se", "Se", "Se", "Bi", "Bi", "Se", "Se", "Se", "Bi", "Bi", "Se", "Se", "Se", "Bi", "Bi", "Se", "Se", "Se", "Bi", "Bi", "Se", "Se", "Se", "Bi", "Bi", "Se", "Se", "Se", "Bi", "Bi", "Se", "Se", "Se", "Bi", "Bi", "Se", "Se", "Se", "Bi", "Bi", "Se", "Se", "Se", "Cd", "Cd", "Cd", "Cd", "Cd", "Cd", "Cd", "Cd", "Cd", "Cd", "Cd", "Cd", "Cd", "Cd", "Cd", "Cd", "Cd", "Cd", "Cd", "Cd", "Cd", "Cd", "Cd", "Cd", "Cd", "Cd", "Cd", "Cd", "Cd", "Cd", "Cd", "Cd", "Cd", "Cd", "Cd", "Cd", "Cd", "Cd", "Cd", "Cd", "Cd", "Cd", "Cd", "Cd", "Cd", "Cd", "Cd", "Cd", "Cd", "Cd", "Cd", "Cd", "Cd", "Cd", "Cd", "Cd", "Cd", "Cd", "Cd", "Cd", "Cd", "Cd", "Cd", "Cd", "Cd", "Cd", "Cd", "Cd", "Cd", "Cd", "Cd", "Cd"], "positions_A": [[-13.799, -19.117, 23.738], [-11.733, -17.94, 19.841], [-13.797, -16.737, 21.749], [-13.783, -19.121, 18.237], [-11.731, -17.924, 25.294], [-9.671, -19.123, 23.744], [-7.612, -17.925, 19.857], [-9.66, -16.753, 21.759], [-9.666, -19.117, 18.231], [-7.604, -17.927, 25.287], [-11.736, -15.546, 23.737], [-9.669, -14.349, 19.884], [-11.747, -13.149, 21.762], [-11.723, -15.521, 18.264], [-9.668, -14.355, 25.287], [-13.804, -11.964, 23.742], [-11.74, -10.766, 19.85], [-13.793, -9.581, 21.749], [-13.781, -11.968, 18.244], [-11.734, -10.769, 25.294], [-7.606, -15.546, 23.727], [-5.524, -14.339, 19.865], [-7.597, -13.15, 21.768], [-7.62, -15.537, 18.274], [-5.535, -14.354, 25.283], [-9.673, -11.966, 23.748], [-7.597, -10.774, 19.858], [-9.657, -9.593, 21.754], [-9.664, -11.982, 18.271], [-7.612, -10.768, 25.294], [-11.736, -8.392, 23.735], [-9.664, -7.223, 19.864], [-11.737, -6.007, 21.752], [-11.72, -8.39, 18.226], [-9.667, -7.194, 25.282], [-7.606, -8.392, 23.731], [-5.531, -7.192, 19.841], [-7.595, -6.01, 21.746], [-7.605, -8.389, 18.246], [-5.533, -7.203, 25.283], [-9.67, -4.817, 23.731], [-7.586, -3.616, 19.858], [-9.668, -2.423, 21.742], [-9.657, -4.815, 18.301], [-7.606, -3.63, 25.287], [-5.542, -4.818, 23.728], [-3.475, -3.608, 19.865], [-5.532, -2.425, 21.766], [-5.538, -4.812, 18.237], [-3.471, -3.625, 25.28], [-0.303, 0.309, 15.325], [-2.235, -1.784, 15.374], [-4.396, -3.676, 15.288], [-6.424, -5.76, 15.342], [-2.278, -9.727, 15.351], [-8.596, -7.64, 15.364], [-4.367, -11.645, 15.343], [-6.428, -13.658, 15.271], [-8.469, -15.704, 15.394], [-5.408, -0.733, 15.302], [-7.43, -2.768, 15.298], [-1.267, -4.722, 15.372], [-3.4, -6.646, 15.249], [-7.516, -10.626, 15.24], [-5.399, -8.701, 15.301], [-9.429, -12.772, 15.363], [-3.392, -14.579, 15.346], [-5.393, -16.648, 15.239], [-9.291, -16.888, 12.556], [-1.032, -0.993, 12.556], [-3.097, -2.98, 12.556], [-5.162, -4.967, 12.556], [-9.291, -8.941, 12.556], [-7.227, -6.954, 12.556], [-3.097, -10.927, 12.556], [-5.162, -12.914, 12.556], [-7.227, -14.901, 12.556], [-6.194, -17.881, 12.528], [-6.194, -1.987, 12.528], [-8.259, -3.974, 12.528], [-2.065, -5.96, 12.528], [-6.194, -9.934, 12.528], [-4.13, -7.947, 12.528], [-8.259, -11.921, 12.528], [-2.065, -13.908, 12.528], [-4.13, -15.894, 12.528], [-8.259, -15.894, 9.808], [-10.324, -17.881, 9.808], [-2.065, -1.987, 9.808], [-4.13, -3.974, 9.808], [-8.259, -7.947, 9.808], [-6.194, -5.96, 9.808], [-2.065, -9.934, 9.808], [-4.13, -11.921, 9.808], [-6.194, -13.908, 9.808], [-5.162, -16.888, 9.792], [-5.162, -0.993, 9.792], [-7.227, -2.98, 9.792], [-1.032, -4.967, 9.792], [-5.162, -8.941, 9.792], [-3.097, -6.954, 9.792], [-7.227, -10.927, 9.792], [-9.291, -12.914, 9.792], [-3.097, -14.901, 9.792], [-7.227, -14.901, 7.0], [-9.291, -16.888, 7.0], [-1.032, -0.993, 7.0], [-3.097, -2.98, 7.0], [-7.227, -6.954, 7.0], [-5.162, -4.967, 7.0], [-9.291, -8.941, 7.0], [-3.097, -10.927, 7.0], [-5.162, -12.914, 7.0], [-4.13, -15.894, 7.001], [-6.194, -17.881, 7.001], [-6.194, -1.987, 7.001], [-8.259, -3.974, 7.001], [-4.13, -7.947, 7.001], [-2.065, -5.96, 7.001], [-6.194, -9.934, 7.001], [-8.259, -11.921, 7.001], [-2.065, -13.908, 7.001]]}, "structure_after_dft": {"cell_A": [[-8.259, 0.0, 0.0], [-2.065, -17.881, 0.0], [0.0, 0.0, 32.294]], "symbols": ["Bi", "Bi", "Se", "Se", "Se", "Bi", "Bi", "Se", "Se", "Se", "Bi", "Bi", "Se", "Se", "Se", "Bi", "Bi", "Se", "Se", "Se", "Bi", "Bi", "Se", "Se", "Se", "Bi", "Bi", "Se", "Se", "Se", "Bi", "Bi", "Se", "Se", "Se", "Bi", "Bi", "Se", "Se", "Se", "Bi", "Bi", "Se", "Se", "Se", "Bi", "Bi", "Se", "Se", "Se", "Cd", "Cd", "Cd", "Cd", "Cd", "Cd", "Cd", "Cd", "Cd", "Cd", "Cd", "Cd", "Cd", "Cd", "Cd", "Cd", "Cd", "Cd", "Cd", "Cd", "Cd", "Cd", "Cd", "Cd", "Cd", "Cd", "Cd", "Cd", "Cd", "Cd", "Cd", "Cd", "Cd", "Cd", "Cd", "Cd", "Cd", "Cd", "Cd", "Cd", "Cd", "Cd", "Cd", "Cd", "Cd", "Cd", "Cd", "Cd", "Cd", "Cd", "Cd", "Cd", "Cd", "Cd", "Cd", "Cd", "Cd", "Cd", "Cd", "Cd", "Cd", "Cd", "Cd", "Cd", "Cd", "Cd", "Cd", "Cd", "Cd", "Cd", "Cd", "Cd"], "positions_A": [[-13.796, -19.12, 23.697], [-11.733, -17.94, 19.826], [-13.797, -16.738, 21.731], [-13.785, -19.126, 18.214], [-11.732, -17.93, 25.244], [-9.667, -19.121, 23.704], [-7.611, -17.928, 19.827], [-9.661, -16.748, 21.743], [-9.67, -19.124, 18.211], [-7.602, -17.927, 25.244], [-11.734, -15.544, 23.695], [-9.668, -14.353, 19.848], [-11.743, -13.158, 21.742], [-11.727, -15.53, 18.237], [-9.668, -14.356, 25.242], [-13.798, -11.967, 23.702], [-11.739, -10.768, 19.832], [-13.794, -9.588, 21.734], [-13.784, -11.966, 18.218], [-11.731, -10.774, 25.248], [-7.601, -15.546, 23.691], [-5.526, -14.339, 19.835], [-7.598, -13.152, 21.743], [-7.616, -15.546, 18.243], [-5.537, -14.354, 25.244], [-9.665, -11.969, 23.707], [-7.599, -10.775, 19.832], [-9.659, -9.589, 21.74], [-9.665, -11.981, 18.244], [-7.607, -10.774, 25.25], [-11.732, -8.391, 23.698], [-9.672, -7.215, 19.842], [-11.741, -6.008, 21.741], [-11.729, -8.393, 18.209], [-9.667, -7.199, 25.242], [-7.602, -8.392, 23.697], [-5.536, -7.193, 19.824], [-7.6, -6.01, 21.74], [-7.612, -8.386, 18.23], [-5.535, -7.2, 25.244], [-9.668, -4.817, 23.698], [-7.592, -3.62, 19.835], [-9.669, -2.427, 21.731], [-9.663, -4.819, 18.272], [-7.609, -3.627, 25.247], [-5.539, -4.817, 23.697], [-3.476, -3.609, 19.84], [-5.534, -2.432, 21.742], [-5.542, -4.82, 18.215], [-3.473, -3.621, 25.244], [-0.232, 0.236, 15.262], [-2.206, -1.832, 15.297], [-4.338, -3.746, 15.226], [-6.383, -5.795, 15.267], [-2.234, -9.761, 15.295], [-8.488, -7.733, 15.285], [-4.302, -11.726, 15.268], [-6.4, -13.701, 15.218], [-8.442, -15.734, 15.3], [-5.349, -0.8, 15.24], [-7.403, -2.794, 15.242], [-1.196, -4.791, 15.304], [-3.331, -6.708, 15.212], [-7.429, -10.71, 15.206], [-5.331, -8.769, 15.253], [-9.425, -12.774, 15.298], [-3.316, -14.662, 15.279], [-5.36, -16.69, 15.208], [-9.291, -16.888, 12.535], [-1.032, -0.993, 12.535], [-3.097, -2.98, 12.535], [-5.162, -4.967, 12.535], [-9.291, -8.941, 12.535], [-7.227, -6.954, 12.535], [-3.097, -10.927, 12.535], [-5.162, -12.914, 12.535], [-7.227, -14.901, 12.535], [-6.194, -17.881, 12.522], [-6.194, -1.987, 12.522], [-8.259, -3.974, 12.522], [-2.065, -5.96, 12.522], [-6.194, -9.934, 12.522], [-4.13, -7.947, 12.522], [-8.259, -11.921, 12.522], [-2.065, -13.908, 12.522], [-4.13, -15.894, 12.522], [-8.259, -15.894, 9.841], [-10.324, -17.881, 9.841], [-2.065, -1.987, 9.841], [-4.13, -3.974, 9.841], [-8.259, -7.947, 9.841], [-6.194, -5.96, 9.841], [-2.065, -9.934, 9.841], [-4.13, -11.921, 9.841], [-6.194, -13.908, 9.841], [-5.162, -16.888, 9.834], [-5.162, -0.993, 9.834], [-7.227, -2.98, 9.834], [-1.032, -4.967, 9.834], [-5.162, -8.941, 9.834], [-3.097, -6.954, 9.834], [-7.227, -10.927, 9.834], [-9.291, -12.914, 9.834], [-3.097, -14.901, 9.834], [-7.227, -14.901, 7.111], [-9.291, -16.888, 7.111], [-1.032, -0.993, 7.111], [-3.097, -2.98, 7.111], [-7.227, -6.954, 7.111], [-5.162, -4.967, 7.111], [-9.291, -8.941, 7.111], [-3.097, -10.927, 7.111], [-5.162, -12.914, 7.111], [-4.13, -15.894, 7.113], [-6.194, -17.881, 7.113], [-6.194, -1.987, 7.113], [-8.259, -3.974, 7.113], [-4.13, -7.947, 7.113], [-2.065, -5.96, 7.113], [-6.194, -9.934, 7.113], [-8.259, -11.921, 7.113], [-2.065, -13.908, 7.113]]}}, {"contact_thickness": "10 planes", "contact_strains": [0.0146, -0.0364], "area_A2": 147.68, "weight": 0.5, "values": {"electron_barrier_eV": -0.951, "hole_barrier_eV": 1.723, "work_function_of_slab_underside_eV": null, "vacuum_level_change_on_adding_sheet_eV": null, "rigid_work_of_separation_J_per_m2": null, "spacing_between_outer_planes_A": null}, "largest_force_eV_per_A": 0.021, "structure_from_learned_potential": {"cell_A": [[-8.259, 0.0, 0.0], [-2.065, -17.881, 0.0], [0.0, 0.0, 34.991]], "symbols": ["Bi", "Bi", "Se", "Se", "Se", "Bi", "Bi", "Se", "Se", "Se", "Bi", "Bi", "Se", "Se", "Se", "Bi", "Bi", "Se", "Se", "Se", "Bi", "Bi", "Se", "Se", "Se", "Bi", "Bi", "Se", "Se", "Se", "Bi", "Bi", "Se", "Se", "Se", "Bi", "Bi", "Se", "Se", "Se", "Bi", "Bi", "Se", "Se", "Se", "Bi", "Bi", "Se", "Se", "Se", "Cd", "Cd", "Cd", "Cd", "Cd", "Cd", "Cd", "Cd", "Cd", "Cd", "Cd", "Cd", "Cd", "Cd", "Cd", "Cd", "Cd", "Cd", "Cd", "Cd", "Cd", "Cd", "Cd", "Cd", "Cd", "Cd", "Cd", "Cd", "Cd", "Cd", "Cd", "Cd", "Cd", "Cd", "Cd", "Cd", "Cd", "Cd", "Cd", "Cd", "Cd", "Cd", "Cd", "Cd", "Cd", "Cd", "Cd", "Cd", "Cd", "Cd", "Cd", "Cd", "Cd", "Cd", "Cd", "Cd", "Cd", "Cd", "Cd", "Cd", "Cd", "Cd", "Cd", "Cd", "Cd", "Cd", "Cd", "Cd", "Cd", "Cd", "Cd", "Cd", "Cd", "Cd", "Cd", "Cd", "Cd", "Cd", "Cd", "Cd", "Cd", "Cd", "Cd", "Cd", "Cd", "Cd", "Cd", "Cd", "Cd", "Cd"], "positions_A": [[-13.807, -21.173, 26.426], [-11.724, -19.972, 22.574], [-13.797, -18.776, 24.47], [-13.812, -21.162, 20.957], [-11.734, -19.979, 27.983], [-9.677, -21.171, 26.432], [-7.601, -19.97, 22.569], [-9.684, -18.777, 24.456], [-9.662, -21.148, 20.976], [-7.608, -19.986, 27.986], [-11.742, -17.595, 26.439], [-9.677, -16.399, 22.549], [-11.732, -15.204, 24.443], [-11.72, -17.595, 20.958], [-9.675, -16.392, 27.991], [-13.806, -14.016, 26.427], [-11.725, -12.82, 22.541], [-13.794, -11.632, 24.45], [-13.808, -14.018, 20.952], [-11.732, -12.825, 27.982], [-7.611, -17.594, 26.448], [-5.546, -16.396, 22.56], [-7.595, -15.22, 24.459], [-7.606, -17.604, 20.952], [-5.549, -16.398, 27.988], [-9.678, -14.015, 26.436], [-7.607, -12.843, 22.564], [-9.681, -11.635, 24.45], [-9.662, -14.015, 20.931], [-7.605, -12.822, 27.98], [-11.741, -10.443, 26.425], [-9.679, -9.242, 22.561], [-11.732, -8.05, 24.457], [-11.731, -10.436, 20.931], [-9.67, -9.248, 27.981], [-7.61, -10.443, 26.43], [-5.523, -9.238, 22.55], [-7.604, -8.056, 24.44], [-7.6, -10.444, 20.993], [-5.548, -9.256, 27.982], [-9.676, -6.868, 26.433], [-7.607, -5.691, 22.545], [-9.671, -4.485, 24.447], [-9.655, -6.872, 20.938], [-7.608, -5.669, 27.981], [-5.546, -6.867, 26.435], [-3.487, -5.665, 22.54], [-5.531, -4.492, 24.454], [-5.542, -6.863, 20.924], [-3.478, -5.676, 27.981], [-0.389, 0.416, 18.068], [-2.487, -1.563, 17.938], [-4.513, -3.641, 18.063], [-6.698, -5.477, 17.981], [-2.499, -9.482, 17.996], [-8.584, -7.618, 18.07], [-4.546, -11.543, 17.98], [-6.658, -13.491, 18.072], [-8.672, -15.501, 18.011], [-5.479, -0.708, 18.045], [-7.706, -2.507, 18.059], [-1.452, -4.566, 17.925], [-3.501, -6.552, 17.992], [-7.595, -10.577, 18.064], [-5.56, -8.547, 17.966], [-9.776, -12.443, 17.962], [-3.497, -14.516, 17.971], [-5.616, -16.446, 17.926], [-9.291, -16.888, 15.257], [-1.032, -0.993, 15.257], [-3.097, -2.98, 15.257], [-5.162, -4.967, 15.257], [-9.291, -8.941, 15.257], [-7.227, -6.954, 15.257], [-3.097, -10.927, 15.257], [-5.162, -12.914, 15.257], [-7.227, -14.901, 15.257], [-6.194, -17.881, 15.235], [-6.194, -1.987, 15.235], [-8.259, -3.974, 15.235], [-2.065, -5.96, 15.235], [-6.194, -9.934, 15.235], [-4.13, -7.947, 15.235], [-8.259, -11.921, 15.235], [-2.065, -13.908, 15.235], [-4.13, -15.894, 15.235], [-8.259, -15.894, 12.522], [-10.324, -17.881, 12.522], [-2.065, -1.987, 12.522], [-4.13, -3.974, 12.522], [-8.259, -7.947, 12.522], [-6.194, -5.96, 12.522], [-2.065, -9.934, 12.522], [-4.13, -11.921, 12.522], [-6.194, -13.908, 12.522], [-5.162, -16.888, 12.508], [-5.162, -0.993, 12.508], [-7.227, -2.98, 12.508], [-1.032, -4.967, 12.508], [-5.162, -8.941, 12.508], [-3.097, -6.954, 12.508], [-7.227, -10.927, 12.508], [-9.291, -12.914, 12.508], [-3.097, -14.901, 12.508], [-7.227, -14.901, 9.8], [-9.291, -16.888, 9.8], [-1.032, -0.993, 9.8], [-3.097, -2.98, 9.8], [-7.227, -6.954, 9.8], [-5.162, -4.967, 9.8], [-9.291, -8.941, 9.8], [-3.097, -10.927, 9.8], [-5.162, -12.914, 9.8], [-4.13, -15.894, 9.794], [-6.194, -17.881, 9.794], [-6.194, -1.987, 9.794], [-8.259, -3.974, 9.794], [-4.13, -7.947, 9.794], [-2.065, -5.96, 9.794], [-6.194, -9.934, 9.794], [-8.259, -11.921, 9.794], [-2.065, -13.908, 9.794], [-6.194, -13.908, 7.0], [-8.259, -15.894, 7.0], [-10.324, -17.881, 7.0], [-2.065, -1.987, 7.0], [-6.194, -5.96, 7.0], [-4.13, -3.974, 7.0], [-8.259, -7.947, 7.0], [-2.065, -9.934, 7.0], [-4.13, -11.921, 7.0], [-3.097, -14.901, 7.002], [-5.162, -16.888, 7.002], [-5.162, -0.993, 7.002], [-7.227, -2.98, 7.002], [-3.097, -6.954, 7.002], [-1.032, -4.967, 7.002], [-5.162, -8.941, 7.002], [-7.227, -10.927, 7.002], [-9.291, -12.914, 7.002]]}, "structure_after_dft": {"cell_A": [[-8.259, 0.0, 0.0], [-2.065, -17.881, 0.0], [0.0, 0.0, 34.991]], "symbols": ["Bi", "Bi", "Se", "Se", "Se", "Bi", "Bi", "Se", "Se", "Se", "Bi", "Bi", "Se", "Se", "Se", "Bi", "Bi", "Se", "Se", "Se", "Bi", "Bi", "Se", "Se", "Se", "Bi", "Bi", "Se", "Se", "Se", "Bi", "Bi", "Se", "Se", "Se", "Bi", "Bi", "Se", "Se", "Se", "Bi", "Bi", "Se", "Se", "Se", "Bi", "Bi", "Se", "Se", "Se", "Cd", "Cd", "Cd", "Cd", "Cd", "Cd", "Cd", "Cd", "Cd", "Cd", "Cd", "Cd", "Cd", "Cd", "Cd", "Cd", "Cd", "Cd", "Cd", "Cd", "Cd", "Cd", "Cd", "Cd", "Cd", "Cd", "Cd", "Cd", "Cd", "Cd", "Cd", "Cd", "Cd", "Cd", "Cd", "Cd", "Cd", "Cd", "Cd", "Cd", "Cd", "Cd", "Cd", "Cd", "Cd", "Cd", "Cd", "Cd", "Cd", "Cd", "Cd", "Cd", "Cd", "Cd", "Cd", "Cd", "Cd", "Cd", "Cd", "Cd", "Cd", "Cd", "Cd", "Cd", "Cd", "Cd", "Cd", "Cd", "Cd", "Cd", "Cd", "Cd", "Cd", "Cd", "Cd", "Cd", "Cd", "Cd", "Cd", "Cd", "Cd", "Cd", "Cd", "Cd", "Cd", "Cd", "Cd", "Cd", "Cd", "Cd"], "positions_A": [[-13.798, -21.175, 26.407], [-11.727, -19.966, 22.554], [-13.798, -18.78, 24.459], [-13.812, -21.175, 20.947], [-11.734, -19.98, 27.96], [-9.671, -21.173, 26.41], [-7.6, -19.977, 22.558], [-9.68, -18.782, 24.453], [-9.666, -21.164, 20.973], [-7.608, -19.984, 27.961], [-11.735, -17.595, 26.417], [-9.675, -16.402, 22.542], [-11.734, -15.212, 24.446], [-11.722, -17.592, 20.938], [-9.671, -16.402, 27.965], [-13.797, -14.02, 26.41], [-11.724, -12.82, 22.54], [-13.797, -11.632, 24.458], [-13.812, -14.015, 20.956], [-11.732, -12.828, 27.962], [-7.604, -17.596, 26.424], [-5.547, -16.402, 22.549], [-7.597, -15.219, 24.458], [-7.606, -17.607, 20.944], [-5.544, -16.401, 27.966], [-9.671, -14.018, 26.414], [-7.61, -12.836, 22.562], [-9.684, -11.634, 24.459], [-9.667, -14.011, 20.929], [-7.605, -12.827, 27.959], [-11.736, -10.443, 26.415], [-9.679, -9.236, 22.553], [-11.734, -8.059, 24.457], [-11.732, -10.441, 20.931], [-9.67, -9.247, 27.962], [-7.604, -10.444, 26.417], [-5.529, -9.247, 22.55], [-7.603, -8.056, 24.45], [-7.604, -10.448, 20.987], [-5.548, -9.252, 27.966], [-9.669, -6.866, 26.414], [-7.608, -5.693, 22.545], [-9.674, -4.483, 24.449], [-9.662, -6.874, 20.923], [-7.606, -5.673, 27.961], [-5.54, -6.867, 26.418], [-3.483, -5.673, 22.536], [-5.536, -4.492, 24.455], [-5.546, -6.866, 20.93], [-3.474, -5.672, 27.961], [-0.172, 0.196, 18.036], [-2.315, -1.724, 17.919], [-4.342, -3.787, 18.02], [-6.463, -5.687, 17.995], [-2.282, -9.69, 17.971], [-8.428, -7.759, 18.02], [-4.366, -11.703, 17.954], [-6.439, -13.686, 18.04], [-8.498, -15.651, 17.974], [-5.332, -0.817, 18.012], [-7.459, -2.73, 18.014], [-1.289, -4.709, 17.925], [-3.303, -6.746, 17.974], [-7.403, -10.746, 18.024], [-5.386, -8.705, 17.942], [-9.561, -12.631, 17.972], [-3.31, -14.691, 17.954], [-5.4, -16.637, 17.931], [-9.291, -16.888, 15.212], [-1.032, -0.993, 15.212], [-3.097, -2.98, 15.212], [-5.162, -4.967, 15.212], [-9.291, -8.941, 15.212], [-7.227, -6.954, 15.212], [-3.097, -10.927, 15.212], [-5.162, -12.914, 15.212], [-7.227, -14.901, 15.212], [-6.194, -17.881, 15.202], [-6.194, -1.987, 15.202], [-8.259, -3.974, 15.202], [-2.065, -5.96, 15.202], [-6.194, -9.934, 15.202], [-4.13, -7.947, 15.202], [-8.259, -11.921, 15.202], [-2.065, -13.908, 15.202], [-4.13, -15.894, 15.202], [-8.259, -15.894, 12.516], [-10.324, -17.881, 12.516], [-2.065, -1.987, 12.516], [-4.13, -3.974, 12.516], [-8.259, -7.947, 12.516], [-6.194, -5.96, 12.516], [-2.065, -9.934, 12.516], [-4.13, -11.921, 12.516], [-6.194, -13.908, 12.516], [-5.162, -16.888, 12.509], [-5.162, -0.993, 12.509], [-7.227, -2.98, 12.509], [-1.032, -4.967, 12.509], [-5.162, -8.941, 12.509], [-3.097, -6.954, 12.509], [-7.227, -10.927, 12.509], [-9.291, -12.914, 12.509], [-3.097, -14.901, 12.509], [-7.227, -14.901, 9.826], [-9.291, -16.888, 9.826], [-1.032, -0.993, 9.826], [-3.097, -2.98, 9.826], [-7.227, -6.954, 9.826], [-5.162, -4.967, 9.826], [-9.291, -8.941, 9.826], [-3.097, -10.927, 9.826], [-5.162, -12.914, 9.826], [-4.13, -15.894, 9.823], [-6.194, -17.881, 9.823], [-6.194, -1.987, 9.823], [-8.259, -3.974, 9.823], [-4.13, -7.947, 9.823], [-2.065, -5.96, 9.823], [-6.194, -9.934, 9.823], [-8.259, -11.921, 9.823], [-2.065, -13.908, 9.823], [-6.194, -13.908, 7.063], [-8.259, -15.894, 7.063], [-10.324, -17.881, 7.063], [-2.065, -1.987, 7.063], [-6.194, -5.96, 7.063], [-4.13, -3.974, 7.063], [-8.259, -7.947, 7.063], [-2.065, -9.934, 7.063], [-4.13, -11.921, 7.063], [-3.097, -14.901, 7.062], [-5.162, -16.888, 7.062], [-5.162, -0.993, 7.062], [-7.227, -2.98, 7.062], [-3.097, -6.954, 7.062], [-1.032, -4.967, 7.062], [-5.162, -8.941, 7.062], [-7.227, -10.927, 7.062], [-9.291, -12.914, 7.062]]}}], "notes_on_the_results": {"why_null": "Values of work_function_of_slab_underside_eV, vacuum_level_change_on_adding_sheet_eV, rigid_work_of_separation_J_per_m2 and spacing_between_outer_planes_A that aren't known to be sound are left out.", "notes": ["in the first cell, the slab no longer has its crystal's structure, since two of its planes that were built 0.85 Å apart are now nearly level (0.00 Å apart)", "in the second cell, the slab no longer has its crystal's structure, since two of its planes that were built 0.85 Å apart are now nearly level (0.00 Å apart)", "in the slab's own method the sheet's conduction edge lies at −0.43 eV from the Fermi level, so with 0.1 eV of smearing electrons enter that band and hold the Fermi level there; the electron barrier uses HSE06's edge with its spin–orbit shift, which lies at −0.51 eV from that one", "a negative electron barrier means that there is none, and its size is overstated, by up to 0.51 eV, since in the slab's own method, which has no spin–orbit coupling, that band begins to fill so much later"]}, "run_times": ["starting structure from the learned potential PET-MAD, 2 runs (122 to 140 atoms): 52 to 75 s each on 16 vCPUs (AMD EPYC).", "r²SCAN+rVV10 relaxation in our DFT code, 2 runs (122 to 140 atoms): 1,190 to 2,317 s each on 60 vCPUs (Intel Xeon).", "r²SCAN+rVV10 single point in our DFT code, 2 runs (122 to 140 atoms): 348 to 397 s each on 60 vCPUs (Intel Xeon).", "r²SCAN+rVV10 single points on the whole and its two parts in our DFT code, 2 runs (122 to 140 atoms): 508 to 725 s each on 60 vCPUs (AMD EPYC, Intel Xeon).", "HSE06 run on the free sheet of Bi₂Se₃ for its spin–orbit shifts, without the coupling, started from r²SCAN, in our DFT code (5 atoms): 58 s on 16 vCPUs (Intel Xeon).", "HSE06 run on the free sheet of Bi₂Se₃ for its spin–orbit shifts, with the coupling, started from r²SCAN, in our DFT code (5 atoms): 725 s on 16 vCPUs (Intel Xeon)."]}